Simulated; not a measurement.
{"formula": "FeNi5Cu2", "space_group": "I4/mmm", "property": "Bader charges", "method": {"name": "r²SCAN, with Bader's analysis of the density", "program": "our DFT code", "known_error": "In our tests on over 100 crystals, our DFT code's and VASP's mean charges of an element differed by 0.01 e in the median, and by about 0.3 e at most, in perchlorates, where our DFT code's match a calculation with all the electrons."}, "notes": ["A Bader charge is not an oxidation state: in a salt it's usually smaller, and in an alloy it also counts how the atoms share the space.", "Our own script averages the atoms' charges, and gives any maximum of the density on a bond between two like atoms of a non-metal or metalloid to those atoms.", "Electrons between the atoms, as in an electride, count as an atom's unless the density has a maximum there.", "The remaining notes are on the crystal's structure and ground state.", "r²SCAN puts the magnetic metals Cr, Fe and Co too low in energy beside many of their compounds, so one that has been made can seem unstable, most of all where that element is among its competing phases.", "r²SCAN can give a metal moments that are too large, or that the real one lacks, and can choose the wrong order."], "structure": {"cell": {"a": 3.552, "c": 13.81}, "sites": [["Fe", "2a", 0, 0, 0], ["Ni", "2b", 0, 0, 0.5], ["Ni", "8g", 0, 0.5, 0.1226], ["Cu", "4e", 0, 0, 0.2505]], "relaxed_in": "r²SCAN", "starting_structure": "a calculated one from the Alexandria database"}, "values": {"mean_charges_e": {"Fe": 0.53, "Ni": -0.11, "Cu": 0.01}, "mean_basin_volumes_Å3": {"Fe": 10.0, "Ni": 11.0, "Cu": 11.0}}, "ground_state": {"method": "r²SCAN", "program": "our DFT code", "energy_above_hull_meV_per_atom": 32, "magnetic_order": "ferromagnetic"}, "run_times": {"this_property": ["Our DFT code, r²SCAN single point with Bader charges (8 atoms, 1,024 k-points, spin-polarised): 2.0 min on 4 vCPUs (AMD EPYC)."]}}